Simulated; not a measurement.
{"formula": "SrFe12O19", "space_group": "P6_3/mmc", "property": "relaxed structure and ground state", "method": {"name": "revPBE+D3", "program": "dft", "in_general": "The crystal is relaxed with density functional theory in a plane-wave PAW code, using revPBE+D3, with spin. That is revPBE, a GGA functional, with the D3(BJ) correction for dispersion forces. DFT starts from a learned potential's guess (PET-MAD or PET-OMat) where that lies near the starting structure, and from the starting structure too where the guess goes far. A few collinear magnetic orders are tried wherever a moment survives, and the relaxation keeps the starting symmetry unless such an order lowers it. All this is at 0 K, for perfectly ordered crystals, without zero-point energy, spin–orbit coupling or a Hubbard U.", "caveats": ["The ground state's runs didn't search the filling of the open d or f shell, so a state of lower energy, perhaps with a gap, may have been missed."]}, "caution": "Some of these results are doubtful; see the notes after them.", "structure": {"cell": {"a": 5.845, "c": 23.003}, "sites": [["Sr", "2c", "1/3", "2/3", 0.25], ["Fe", "2a", 0, 0, 0], ["Fe", "2b", 0, 0, 0.25], ["Fe", "4f", "1/3", "2/3", 0.5262], ["Fe", "4f", "1/3", "2/3", 0.6908], ["Fe", "12k", 0.1691, 0.3382, 0.1093], ["O", "4e", 0, 0, 0.1541], ["O", "4f", "1/3", "2/3", 0.0554], ["O", "6h", 0.8171, 0.6342, 0.25], ["O", "12k", 0.1588, 0.3176, 0.5526], ["O", "12k", 0.499, 0.998, 0.1528]], "relaxed_in": "revPBE+D3", "starting_structure": "a measured one from the Crystallography Open Database", "before_relaxation": {"space_group": "P6_3/mmc", "cell": {"a": 5.886, "c": 23.054}, "sites": [["Sr", "2c", "1/3", "2/3", 0.25], ["Fe", "2a", 0, 0, 0], ["Fe", "2b", 0, 0, 0.25], ["Fe", "4f", "1/3", "2/3", 0.5258], ["Fe", "4f", "1/3", "2/3", 0.6902], ["Fe", "12k", 0.1674, 0.3348, 0.1091], ["O", "4e", 0, 0, 0.1527], ["O", "4f", "1/3", "2/3", 0.0602], ["O", "6h", 0.8185, 0.637, 0.25], ["O", "12k", 0.1596, 0.3192, 0.5553], ["O", "12k", 0.4871, 0.9742, 0.1533]]}}, "values": {"volume_Å3_per_atom": 10.64, "density_g_per_cm3": 5.18, "formation_energy_eV_per_atom": -1.339, "band_gap_eV": 0.0, "magnetic_order": "ferrimagnetic", "net_spin_moment_μB_per_formula_unit": 19.97, "largest_atomic_spin_moment_μB": 3.58}, "measured": ["Measured at 293 K: a = 5.886 Å and c = 23.054 Å (Lepoittevin, Journal of Solid State Chemistry, 2016; COD 1561394). The relaxed volume is 1.6% smaller. In the measured cell, the relaxed fractional coordinates put every atom within 0.13 Å of its measured place."], "notes_on_the_results": {"notes": ["Relaxed SrFe₁₂O₁₉: space group P6_3/mmc, 64 atoms in the primitive cell, 10.64 Å³ per atom, 5.18 g/cm³", "Neighbours: Sr has 12 O (6 at 2.80 and 6 at 2.93 Å) [SrO₁₂ anticuboctahedron]. Fe1 and Fe5 have 6 O at 1.95 to 2.11 Å [FeO₆ octahedron, angles 82 to 97°]. Fe2 has 5 O (3 at 1.85 and 2 at 2.21 Å) [FeO₅ trigonal bipyramid]. Fe3 has 4 O (3 at 1.87 and 1 at 1.88 Å) [FeO₄ tetrahedron]. Fe4 has 6 O (3 at 1.91 and 3 at 2.04 Å) [FeO₆ octahedron, angles 80 to 101°]. O1, O2 and O4 have 4 Fe at 1.87 to 2.21 Å. O3 has 3 Fe (1 at 1.85 and 2 at 2.04 Å) and 2 Sr at 2.93 Å. O5 has 3 Fe (1 at 1.91 and 2 at 1.95 Å) and 1 Sr at 2.80 Å. The shortest Fe–Fe distance is 2.73 Å and Sr–Fe 3.37 Å.", "Formation energy: −1.339 eV per atom, from fcc Sr (space group Fm-3m), ferromagnetic bcc Fe (space group Im-3m) and O₂ molecules.", "D3's coefficients for Fe aren't steady in this crystal. As its lengths go from 85% to 102%, their change moves D3's energy by 39 meV per atom, by the program s-dftd3. In our tests of HSE06+D3, crystals in which it moved by over 8 meV per atom typically came out 2% larger in volume than in r²SCAN+rVV10, and others 3% smaller. So this cell and its energy may be false.", "Magnetism: undecided, since the lowest states are too close to rank with confidence. One has a net moment of 13.7 μB per formula unit, and the results here are for another, which is ferrimagnetic, with a net moment of 19.97 μB per formula unit (μ₀M = 0.684 T). Spins are parallel out to 3.04 Å, and opposed in all of the Fe1–Fe3 pairs at 3.43 Å and in all of the Fe4–Fe5 pairs at 3.47 Å. The moments within atomic spheres, whose radii are about 0.4 of each atom's shortest bond and so grow with it, are Fe1 3.58, Fe2 3.25, Fe3 −3.18, Fe4 −3.02, Fe5 3.51, O1 0.40, O2 0.11, O3 0.08, O4 0.09, O5 0.18 μB.", "This is the lowest state found from 110 collinear starts. On one structure close to the final one, rougher runs with fewer k-points give the states these energies in meV per Fe, by the share of pairs that are opposed: none of Fe4–Fe4 at 2.73 Å, all of Fe1–Fe5 at 3.01 Å, none of Fe1–Fe3 at 3.41 Å, all of Fe4–Fe5 at 3.46 Å and all of Fe2–Fe4 at 3.63 Å, −166; this order (none of Fe4–Fe4 at 2.73 Å, none of Fe1–Fe5 at 3.01 Å, all of Fe1–Fe3 at 3.41 Å, all of Fe4–Fe5 at 3.46 Å and all of Fe2–Fe4 at 3.63 Å), −163; all of Fe4–Fe4 at 2.73 Å, none of Fe1–Fe5 at 3.01 Å, all of Fe1–Fe3 at 3.41 Å, all of Fe4–Fe5 at 3.46 Å and half of Fe2–Fe4 at 3.63 Å, −144; none of Fe4–Fe4 at 2.73 Å, none of Fe1–Fe5 at 3.01 Å, none of Fe1–Fe3 at 3.41 Å, all of Fe4–Fe5 at 3.46 Å and all of Fe2–Fe4 at 3.63 Å, 0. With each relaxed and with the full k-points, this state lies 136 meV per Fe below parallel spins. The order that is lowest in the list has no final run to set against this one, so the pattern of the opposed spins is in doubt. The list leaves out further states, from −131 up.", "The Fe ions lie on a symmetry axis with their d level partly filled. Uniform strains that split it led to no clearly lower state, but no run started from a Jahn–Teller distortion that alternates from ion to ion. So revPBE+D3 could have missed a gap that needs such a distortion, or an order of the orbitals or charges.", "In the relaxed state with parallel spins, an ion's moment is under half of its size here, so that difference isn't a coupling of the spins, and isn't counted as one.", "Band gap (revPBE+D3): none, as the valence and conduction bands overlap, by at least 0.07 eV. The density of states at the Fermi level, averaged over about 0.1 eV, is 0.09 per eV per atom. Its spin polarisation is 6%, in favour of the majority spin. It is on the verge of being a half-metal, and isn't counted as one: the majority spin has a gap of 0.68 eV, with the Fermi level within 0.05 eV of its lower edge."], "on_the_method": {"caveats": ["The order that is lowest in the list has no final run to set against this one, so the pattern of the opposed spins is in doubt.", "D3's coefficients for Fe aren't steady in this crystal. As its lengths go from 85% to 102%, their change moves D3's energy by 39 meV per atom, by the program s-dftd3. In our tests of HSE06+D3, crystals in which it moved by over 8 meV per atom typically came out 2% larger in volume than in r²SCAN+rVV10, and others 3% smaller. So this cell and its energy may be false.", "D3's coefficients change steeply with this crystal's size, which may have given it a false cell, energy, modulus or magnetic order."]}}, "run_times": {"this_calculation": ["The learned potential PET-OMat, first guess at the structure, which DFT may not use (64 atoms): 16 s on 4 vCPUs (Intel Xeon).", "revPBE+D3 single point, 2 runs (64 atoms): 32 s (50 k-points, light settings) and 65 s (16 k-points, spin-polarised) on 4 vCPUs (AMD EPYC).", "revPBE+D3 single point, 98 runs (spin-polarised): from 17 s to 8.5 min (both of those: 64 atoms, 50 k-points, light settings) on 16 vCPUs, summing to 2.0 h.", "revPBE+D3 relaxation (64 atoms, 98 k-points, spin-polarised, 10 steps): 26 min on 32 vCPUs (AMD EPYC).", "revPBE+D3 single point, 6 runs (spin-polarised, light settings): from 3.6 min (64 atoms, 50 k-points) to 41 min (128 atoms, 25 k-points) on 32 vCPUs (AMD EPYC), summing to 74 min.", "revPBE+D3 single point, 11 runs (64 atoms, spin-polarised): from 69 s (50 k-points, light settings) to 11 min (16 k-points) on 16 vCPUs, summing to 52 min.", "revPBE+D3 single point, with its SCF unconverged, 3 runs (spin-polarised, light settings): from 2.4 min to 45 min (both of those: 64 atoms, 50 k-points) on 16 vCPUs (AMD EPYC), summing to 56 min.", "revPBE+D3 single point, with its SCF unconverged (64 atoms, 16 k-points, spin-polarised): 4.3 min on 4 vCPUs (AMD EPYC).", "revPBE+D3 relaxation, 10 runs (64 atoms, 98 k-points, spin-polarised): from 95 s (6 steps) to 8.7 min (11 steps) on 16 vCPUs, summing to 31 min.", "revPBE+D3 single point with band energies, 3 runs (64 atoms, 243 k-points, spin-polarised): from 55 s (bands at 3 k-points) to 1.8 min (bands at 56 k-points) on 16 vCPUs (AMD EPYC), summing to 3.7 min.", "s-dftd3, D3 dispersion energies at several volumes (64 atoms): 1 s on 4 vCPUs (AMD EPYC).", "Together these used 123 vCPU-hours."]}}